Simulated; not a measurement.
{"formula": "Fr2PaI6", "space_group": "Fm-3m", "property": "orbital make-up of the electronic states", "method": {"name": "r²SCAN+rVV10, with Löwdin's projections of the states", "program": "our DFT code", "known_error": "In our tests on 61 crystals, our DFT code and VASP agreed within 0.05 eV on a centre and 1 point on a share nine times in ten, but another choice of orbitals often changes a share by 10 to 60% of itself, and typically moves a centre by 0.1 eV, or by 0.3 for an early metal's d and 0.7 for a metal's p."}, "notes": ["Our DFT code projects the states on free atoms' orbitals, made orthogonal by Löwdin's method, and our own script averages over energy, so counts and shares are approximate.", "A shell's centre is the mean energy of the middle 80% of its filled states, over all its element's atoms, and its marks are the means around their 10% and 90% points. Its count includes its share of the bonds, so a formally empty shell has one too.", "Energies are from the valence-band top, and states are counted down to −12 eV, or −17 for Pa 6d and I 5p. A shell may have gaps between its marks, so its centre is a mean and needn't be a level. Weight in a distant band can pull a mark far out, and the centre too.", "In reality the 5f states of Pa are much changed by spin–orbit coupling and by correlation, which are left out, so their figures are only a rough guide.", "The shares of the highest filled and the lowest empty state are means over any states that are degenerate with them. Those within 0.3 eV can differ, since a flatter band nearby can outweigh that state.", "The rest of the states lies in shells that aren't named, such as most elements' outer s, or in no orbital, as between the atoms. Most metals' empty p shells aren't projected on, so their neighbours' counts and shares take in part of that weight.", "The d shell of Pa is wide enough to take in part of the neighbours' states, so its weight in the filled states can be too high.", "These states are calculated without spin–orbit coupling, which would split I 5p.", "The remaining notes are on the crystal's structure and ground state.", "Nearly all the compounds of Fr from which the hull is built are copies of like elements' compounds, so a missing competing phase is likelier than usual.", "Few compounds of Pa have been made, so a missing competing phase is likelier than usual.", "A partly filled 5f shell has several states in r²SCAN, and a calculation can end in one that is up to 0.1 eV per atom above the lowest, with another gap and another ranking of the magnetic orders.", "r²SCAN puts the filled 5f levels of protactinium too high and the empty ones too low, so the real gap may be much wider than r²SCAN's, as it was by 1.5 to 2 eV in our tests of three dioxides.", "With spin–orbit coupling a gap in r²SCAN+rVV10 is usually too narrow, so it needn't be nearer the real one than the gap without.", "r²SCAN+rVV10 can choose the wrong magnetic order, or give one to a crystal that really has none."], "caution": "The crystal's structure or ground state is in some doubt; see the notes after the results.", "values": {"filled_shells": {"Pa 6d": {"electrons_per_atom": 2.5, "centre_eV": null, "lower_mark_eV": null, "upper_mark_eV": -2.7}, "Pa 5f": {"electrons_per_atom": 1.9, "centre_eV": -0.96, "lower_mark_eV": -2.6, "upper_mark_eV": 0.0}, "I 5p": {"electrons_per_atom": 5.3, "centre_eV": -2.68, "lower_mark_eV": -3.7, "upper_mark_eV": -1.8}}, "shares_within_0.3_eV_of_the_valence_band_top_percent": {"Pa 5f": 100}, "shares_within_0.3_eV_of_the_conduction_band_bottom_percent": {"Pa 5f": 85, "I 5p": 11, "Pa 6d": 1, "the rest": 3}, "shares_of_the_highest_filled_state_percent": {"Pa 5f": 100}, "shares_of_the_lowest_empty_state_percent": {"Pa 5f": 88, "I 5p": 9, "the rest": 3}}, "structure": {"cell": {"a": 11.926}, "sites": [["Fr", "8c", 0.25, 0.25, 0.25], ["Pa", "4a", 0, 0, 0], ["I", "24e", 0.2536, 0, 0]], "relaxed_in": "r²SCAN+rVV10", "starting_structure": "a guess, made by putting other elements into another crystal's structure, with its cell estimated from like compounds, by learned potentials and a fit to DFT's volumes"}, "ground_state": {"method": "r²SCAN+rVV10", "program": "our DFT code", "energy_above_hull_meV_per_atom": 0, "magnetic_order": "antiferromagnetic"}, "notes_on_the_results": {"notes": ["Part of Pa 6d lies far down, among the s bands, which pull its lower mark down to −12.9 eV, and can pull its centre too, which comes out at −4.47 eV, so neither is given as a value.", "The remaining notes are on the crystal's structure and ground state.", "The ground state's moments on protactinium are the spins alone, without the orbital moments that spin–orbit coupling brings. The real moments on protactinium, and their order, may be quite different, or they may vanish.", "The spins lie 8.4 Å or more apart and hardly couple, so they would be paramagnetic at all but the lowest temperatures.", "The ground state's band edges weren't searched for again with spin–orbit coupling, so its gap with that may be too wide."]}, "run_times": {"this_property": ["Our DFT code, r²SCAN+rVV10 single point with density of states (18 atoms, 3×3×3 k-mesh, 245-point k-mesh for the density of states, spin-polarised): 46 s on 16 vCPUs (AMD EPYC)."]}}